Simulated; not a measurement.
{"formula": "Sr3UO6", "space_group": "P2_1/c", "property": "refractive index and optical absorption", "method": {"name": "r²SCAN by independent particles, moved to HSE06's gap, without excitons, local fields, phonons or spin–orbit coupling", "program": "dft", "known_error": "In our tests on 54 crystals with direct gaps over 1.2 eV, it missed the refractive index measured below the gap by 3% on average, while Abbe numbers were about a quarter too high, and absorption near the edge was often only half the measured."}, "notes": ["The onsets share the error of HSE06's gap. In our three tests on gaps that end in an empty f level, HSE06 without spin–orbit coupling lay 0 to 1.1 eV above the measured optical gap.", "The remaining notes are on the crystal's structure and ground state.", "A real form can lie above another if it is made at high pressure or temperature. DFT can also misrank two forms, as r²SCAN puts rutile above anatase, and hcp Co above bcc.", "Where empty 5f levels set the gap, that in r²SCAN can be far narrower than a hybrid functional's, and we haven't tested it against measurement.", "With spin–orbit coupling a gap in r²SCAN is usually too narrow, so it needn't be nearer the real one than the gap without."], "caution": "Some of these results are doubtful; see the notes after them.", "values": {"refractive_index_at_long_wavelengths": 1.9, "electronic_permittivity": 3.59, "refractive_index_at_589_nm": 1.93, "refractive_index_at_589_nm_by_polarisation": {"at 19° from c": 1.92, "along b": 1.93, "at 16° from a": 1.94}, "birefringence_at_long_wavelengths": 0.024, "birefringence_at_589_nm": 0.025, "abbe_number": 35, "onset_of_direct_absorption_at_1_per_μm_eV": 4.31, "onset_above_band_gap_eV": 0.18, "onset_of_direct_absorption_at_10_per_μm_eV": 5.2, "direct_absorption_at_589_nm_per_μm": 0, "efficiency_of_an_ideal_solar_cell_0.5_μm_thick_by_direct_absorption_percent": 0.0}, "structure": {"cell": {"a": 6.007, "b": 6.24, "c": 10.473, "beta": 124.58}, "sites": [["Sr", "2a", 0, 0, 0], ["Sr", "4e", 0.2284, 0.0508, 0.7437], ["U", "2d", 0.5, 0, 0.5], ["O", "4e", 0.1675, 0.1767, 0.4491], ["O", "4e", 0.2499, 0.7265, 0.4239], ["O", "4e", 0.3935, 0.0613, 0.275]], "relaxed_in": "r²SCAN", "starting_structure": "a calculated one from the Materials Project"}, "ground_state": {"method": "r²SCAN", "program": "dft", "energy_above_hull_meV_per_atom": 6, "magnetic_order": "none"}, "notes_on_the_results": {"notes": ["Every transition is moved up by 1.67 eV, which makes the least direct gap 4.17 eV, as in HSE06. The band gap in HSE06 is 4.13 eV, and without phonons nothing is absorbed between the two.", "The transition across r²SCAN's least direct gap, at Γ, is forbidden or nearly so: its Kane energy 2|p|²/m is under 0.01 eV. No transition at that point up to 3.0 eV higher has a mean Kane energy of 1 eV.", "Some polarisation reaches 1 per μm at 4.30 eV, and each has done so by 4.66 eV. But they don't all reach it at once until 5.06 eV.", "Up to 11 eV, the mean ε₂, smoothed by 0.1 eV, has peaks of 3.5 at 5.8 eV, 2.0 at 6.8 eV, 5.2 at 7.8 eV and 4.7 at 9.0 eV.", "With an empty 5f shell, the real absorption can begin far under HSE06's gap. UO₃'s begins about 1 eV under it (Wei et al., Chem. Sci. 16, 6744, 2025), and uranyl salts absorb from 2.5 eV (Skrodzki et al., Sci. Rep. 8, 11629, 2018), though our HSE06 gives UO₂F₂ a gap of 5.0 eV. If p, d or f levels of uranium form a band edge, spin–orbit coupling mixes them, which can brighten a weak or forbidden transition, though not one that parity forbids, and can shrink the spread between polarisations. r²SCAN misplaces the f levels of uranium, so the transitions from or to them are unreliable.", "Spin–orbit coupling, which is left out, narrows the least direct gap by 0.32 eV, and may move the onsets by as much.", "The remaining notes are on the crystal's structure and ground state.", "The crystal's relaxation began in space group P2_1 with 20 atoms in the primitive cell, and ended within 0.03 Å of the higher symmetry of space group P2_1/c.", "The crystal lies 6 meV per atom above another structure of this formula, one built by analogy with a form of Ca₃UO₆, in space group R-3."]}, "run_times": {"this_property": ["HSE06 single point with band energies (20 atoms, 36 k-points, bands at 6 k-points): 2.9 min on 16 vCPUs (AMD EPYC).", "r²SCAN single point with independent-particle optics (20 atoms, 60 k-points, 201 bands, k·p interpolation between the k-points): 1.9 min on 4 vCPUs (AMD EPYC).", "r²SCAN single point with independent-particle optics (20 atoms, 60 k-points, 1 k-point for the optics, 84 empty bands): 43 s on 4 vCPUs (AMD EPYC).", "Together these used 56 vCPU-minutes."]}}